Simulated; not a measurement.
{"material": "P2₁/m HfTe₃(001) on Pm-3m RuAl(100)", "family": "joints between two conductors", "design": {"substrate": "RuAl", "film": "HfTe3", "fit": 1}, "method": "One abrupt interface between two stoichiometric slabs in vacuum, at 0 K, with the film strained to the substrate. Indices are on the axes of each space group's standard setting. Each crystal was relaxed beforehand in r²SCAN+rVV10 in VASP. The learned potential PET-MAD ranked its faces and endings, and with D3 chose the arrangement, and but for magnetic metals and some other magnets set the film's thinning and inner displacements and each slab's far face, which DFT holds as they are. r²SCAN+rVV10 in our DFT code (PAW, 480 eV, dipole correction) relaxed up to 6 Å on each side of the interface, and the same atoms of each slab alone, for up to three pairs of endings. The values are those of the pair with the highest work of separation less the cost of its two cuts, which is the potential's less what the bare slabs gain in DFT.", "check_against_measurements": {"summary": "The works were compared with published values for 30 pairs. The 6 pairs of solid elements, whose values rest on estimated surface energies, were 0.27 J/m² off (root mean square), but the 24 of a metal on a carbide, nitride or boride, mostly measured as liquid drops and then raised by 28% (the median by which the solid metals' calculated surface energies exceed their liquids' measured surface tensions), were 1.3 J/m² too high on average, and their differences hardly beat predicting none (1.15 against 1.26 J/m²). The work functions of 41 faces, nearly all of elements, were 0.31 eV off, and 0.11 eV too low on average. Works between other compounds, and the distance, are unchecked. About a fifth of the library was added after this comparison: most of its magnets, ordered alloys and semimetals, every crystal of over 24 atoms, and those with Pr, Nd or a noble gas.", "properties": {"work of separation": {"bar": "missed, with an error in a change of 1.18 J/m², against a bar of 0.45 and 1.44 for predicting no change", "least_change_taken_as_resolved": "1.45 J/m²"}, "contact potential": {"bar": "missed, with an error in a change of 0.41 eV, against a bar of 0.30 and 0.82 for predicting no change", "least_change_taken_as_resolved": "0.45 eV"}}}, "warnings": ["Nothing tests how far the two crystals would react in time, or whether this interface could be grown. Other faces, endings or oxygen contents can give very different values."], "caution": "Some of these results are doubtful; see the notes after them.", "substrate": {"formula": "RuAl", "space_group": "Pm-3m", "lattice_lengths_A": [2.979, 2.979, 2.979], "face": "(100)", "cells_in_the_ending": 1, "outer_planes_before_relaxing": "Ru, Al at 1.5 Å, Ru at 3.0 Å", "on_the_relaxed_bare_face": "each element's outermost atom lies at a depth of 0.0 Å for Ru and 1.5 Å for Al", "bare_work_function_eV": 4.6}, "film": {"formula": "HfTe3", "space_group": "P2_1/m", "lattice_lengths_A": [5.902, 3.93, 10.174], "face": "(001)", "cells_in_the_ending": 1, "outer_planes_before_relaxing": "Te₂, Hf at 1.7 Å, Te at 2.8 Å", "on_the_relaxed_bare_face": "each element's outermost atom lies at a depth of 0.0 Å for Te and 1.7 Å for Hf", "note": "The lattice lengths are the unstrained crystal's, and the bare levels the strained film's.", "bare_work_function_eV": 4.88}, "fit": "3 cells of HfTe₃(001) on 8 of RuAl(100), with [100] along [010], in 71.0 Å² and 112 atoms; the film is strained by +1.1% and +0.9% in the plane and −0.4% along its normal", "values": {"work_of_separation_J_per_m2": 3.24, "shortest_distance_across_A": 2.54, "contact_potential_eV": 0.28}, "standard_errors": {}, "definitions": {"work_of_separation_J_per_m2": "The energy to part the interface into two relaxed slabs, with the film still strained.", "shortest_distance_across_A": "The shortest distance between an atom of the substrate and one of the film.", "contact_potential_eV": "The film's work function less the substrate's, on the bare faces that join."}, "search": ["the learned potential PET-MAD, with D3's dispersion, relaxed 32 placings of 2 pairs of endings, and has a work of separation of 3.26 J/m² for this one", "RuAl ends, before relaxing and in one cell of its face, in Ru, Al at 1.5 Å, Ru at 3.0 Å", "HfTe₃ ends, before relaxing and in one cell of its face, in Te₂, Hf at 1.7 Å, Te at 2.8 Å"], "other_endings": [], "bonding": "shortest distance across 2.54 Å (Te–Ru, the film's atom first); contacts within 1.17 times their covalent radii and 0.7 Å of both atoms' shortest: Te–Ru 28.2 per nm² at 2.54–2.83 Å, Te–Al 4.2 per nm² at 2.98–2.99 Å", "structure": {"cell_A": [[5.957, 0.0, 0.0], [0.0, 11.915, 0.0], [0.0, 0.0, 43.2]], "symbols": "Al Ru Al Ru Al Ru Al Ru Al Ru Al Ru Al Ru Al Ru Al Ru Al Ru Al Ru Al Ru Al Ru Al Ru Al Ru Al Ru Al Ru Al Ru Al Ru Al Ru Al Ru Al Ru Al Ru Al Ru Al Ru Al Ru Al Ru Al Ru Al Ru Al Ru Al Ru Al Ru Te Te Hf Te Te Hf Te Te Te Te Hf Te Te Hf Te Te Te Te Hf Te Te Hf Te Te Te Te Hf Te Te Hf Te Te Te Te Hf Te Te Hf Te Te Te Te Hf Te Te Hf Te Te", "substrate_atoms": 64, "positions_from_the_learned_potential_A": [[1.49, 1.49, 7.12], [0.0, 11.91, 8.38], [1.49, 1.49, 9.94], [0.0, 11.91, 11.39], [1.49, 1.49, 12.84], [5.94, 11.9, 14.31], [1.5, 1.49, 15.59], [0.07, 0.14, 17.25], [1.49, 4.47, 7.12], [0.0, 2.98, 8.38], [1.49, 4.47, 9.94], [0.0, 2.98, 11.39], [1.49, 4.49, 12.87], [5.94, 2.99, 14.32], [1.48, 4.43, 15.83], [0.07, 2.83, 17.26], [1.49, 7.45, 7.12], [0.0, 5.96, 8.38], [1.49, 7.45, 9.94], [0.0, 5.96, 11.39], [1.49, 7.45, 12.89], [0.0, 5.96, 14.41], [1.48, 7.45, 15.92], [0.01, 5.88, 17.48], [1.49, 10.43, 7.12], [0.0, 8.93, 8.38], [1.49, 10.42, 9.94], [0.0, 8.94, 11.39], [1.49, 10.4, 12.87], [0.0, 8.93, 14.41], [1.48, 10.46, 15.82], [0.01, 9.01, 17.48], [4.47, 1.49, 7.12], [2.98, 11.91, 8.38], [4.47, 1.49, 9.94], [2.98, 11.91, 11.39], [4.47, 1.49, 12.85], [2.99, 11.89, 14.31], [4.44, 1.49, 15.8], [2.88, 0.1, 17.26], [4.47, 4.47, 7.12], [2.98, 2.98, 8.38], [4.47, 4.47, 9.94], [2.98, 2.98, 11.39], [4.47, 4.5, 12.86], [2.99, 3.0, 14.31], [4.48, 4.44, 15.82], [2.87, 2.88, 17.27], [4.47, 7.45, 7.12], [2.98, 5.96, 8.38], [4.47, 7.45, 9.94], [2.98, 5.96, 11.39], [4.47, 7.45, 12.89], [2.98, 5.96, 14.4], [4.48, 7.45, 15.86], [3.0, 5.87, 17.39], [4.47, 10.43, 7.12], [2.98, 8.93, 8.38], [4.47, 10.42, 9.94], [2.98, 8.94, 11.39], [4.47, 10.39, 12.86], [2.98, 8.93, 14.4], [4.48, 10.45, 15.81], [3.0, 9.02, 17.39], [2.81, 7.45, 36.08], [5.63, 7.43, 36.07], [4.22, 9.43, 34.41], [1.24, 9.42, 33.27], [4.22, 7.44, 32.24], [1.25, 7.44, 31.11], [5.78, 9.46, 29.48], [2.64, 9.4, 29.41], [4.24, 7.48, 26.07], [1.11, 7.4, 26.02], [5.64, 9.42, 24.38], [2.7, 9.53, 23.27], [5.73, 7.44, 22.23], [2.87, 7.44, 21.38], [1.57, 9.28, 19.59], [4.43, 7.45, 18.87], [2.81, 11.42, 36.08], [5.63, 11.41, 36.07], [4.22, 1.48, 34.41], [1.24, 1.48, 33.27], [4.22, 11.41, 32.24], [1.25, 11.41, 31.11], [5.78, 1.51, 29.48], [2.64, 1.45, 29.41], [4.24, 11.46, 26.07], [1.11, 11.37, 26.02], [5.64, 1.48, 24.38], [2.68, 1.48, 23.22], [5.68, 11.44, 22.13], [2.75, 11.46, 21.1], [1.55, 1.48, 19.17], [4.47, 10.8, 18.8], [2.81, 3.48, 36.08], [5.63, 3.46, 36.07], [4.22, 5.45, 34.41], [1.24, 5.45, 33.27], [4.22, 3.47, 32.24], [1.25, 3.47, 31.11], [5.78, 5.48, 29.48], [2.64, 5.42, 29.41], [4.24, 3.51, 26.07], [1.11, 3.43, 26.02], [5.64, 5.45, 24.38], [2.69, 5.35, 23.27], [5.68, 3.43, 22.13], [2.74, 3.43, 21.09], [1.57, 5.61, 19.59], [4.48, 4.09, 18.8]], "relaxed_positions_A": [[1.49, 1.49, 7.12], [0.0, 11.91, 8.38], [1.49, 1.49, 9.94], [0.0, 11.91, 11.39], [1.49, 1.49, 12.84], [5.93, 11.9, 14.33], [1.53, 1.49, 15.57], [0.09, 0.2, 17.27], [1.49, 4.47, 7.12], [0.0, 2.98, 8.38], [1.49, 4.47, 9.94], [0.0, 2.98, 11.39], [1.48, 4.5, 12.88], [5.93, 3.0, 14.33], [1.47, 4.44, 15.84], [0.09, 2.77, 17.27], [1.49, 7.45, 7.12], [0.0, 5.96, 8.38], [1.49, 7.45, 9.94], [0.0, 5.96, 11.39], [1.49, 7.45, 12.9], [0.0, 5.97, 14.42], [1.48, 7.45, 15.94], [0.03, 5.88, 17.52], [1.49, 10.43, 7.12], [0.0, 8.93, 8.38], [1.49, 10.42, 9.94], [0.0, 8.94, 11.39], [1.48, 10.39, 12.88], [0.0, 8.92, 14.42], [1.47, 10.45, 15.84], [0.03, 9.01, 17.52], [4.47, 1.49, 7.12], [2.98, 11.91, 8.38], [4.47, 1.49, 9.94], [2.98, 11.91, 11.39], [4.47, 1.49, 12.85], [3.0, 11.88, 14.31], [4.41, 1.49, 15.79], [2.84, 0.09, 17.27], [4.47, 4.47, 7.12], [2.98, 2.98, 8.38], [4.47, 4.47, 9.94], [2.98, 2.98, 11.39], [4.47, 4.51, 12.86], [3.0, 3.02, 14.31], [4.49, 4.44, 15.86], [2.83, 2.89, 17.27], [4.47, 7.45, 7.12], [2.98, 5.96, 8.38], [4.47, 7.45, 9.94], [2.98, 5.96, 11.39], [4.47, 7.45, 12.9], [2.98, 5.97, 14.42], [4.49, 7.45, 15.9], [3.01, 5.86, 17.42], [4.47, 10.43, 7.12], [2.98, 8.93, 8.38], [4.47, 10.42, 9.94], [2.98, 8.94, 11.39], [4.47, 10.38, 12.86], [2.98, 8.92, 14.42], [4.49, 10.45, 15.86], [3.01, 9.03, 17.42], [2.81, 7.45, 36.17], [5.63, 7.44, 36.15], [4.21, 9.43, 34.5], [1.24, 9.43, 33.36], [4.21, 7.45, 32.33], [1.24, 7.44, 31.19], [5.77, 9.46, 29.56], [2.63, 9.4, 29.49], [4.23, 7.49, 26.15], [1.1, 7.4, 26.1], [5.63, 9.43, 24.47], [2.69, 9.51, 23.35], [5.71, 7.45, 22.32], [2.87, 7.44, 21.43], [1.59, 9.28, 19.65], [4.43, 7.44, 18.89], [2.81, 11.43, 36.17], [5.63, 11.41, 36.15], [4.21, 1.49, 34.5], [1.24, 1.49, 33.36], [4.21, 11.42, 32.33], [1.24, 11.41, 31.19], [5.77, 1.52, 29.56], [2.63, 1.46, 29.49], [4.23, 11.46, 26.15], [1.1, 11.38, 26.1], [5.63, 1.49, 24.47], [2.7, 1.49, 23.3], [5.68, 11.46, 22.23], [2.78, 11.44, 21.18], [1.64, 1.49, 19.26], [4.49, 10.82, 18.81], [2.81, 3.48, 36.17], [5.63, 3.47, 36.15], [4.21, 5.46, 34.5], [1.24, 5.46, 33.36], [4.21, 3.48, 32.33], [1.24, 3.47, 31.19], [5.77, 5.49, 29.56], [2.63, 5.43, 29.49], [4.23, 3.52, 26.15], [1.1, 3.43, 26.1], [5.63, 5.46, 24.47], [2.69, 5.38, 23.35], [5.68, 3.43, 22.23], [2.78, 3.45, 21.18], [1.59, 5.61, 19.65], [4.49, 4.07, 18.81]], "largest_force_eV_per_A": 0.04}, "notes_on_the_results": {"warnings": ["The joined cell has rearranged, moving an atom of Te in HfTe₃ by 2.7 Å, and another search could end elsewhere.", "The crystals have begun to react or mix, and the values include that. These atoms have lost at least half of their shortest bonds to their own crystal, and are bonded to the other: 1 Te of HfTe₃ (from Te to Ru)."]}, "run_times": ["structure search with the learned potential PET-MAD and D3 (112 atoms): 161 s on 16 vCPUs (Intel Xeon).", "r²SCAN+rVV10 relaxation of a slab in our DFT code, 3 runs (48 to 112 atoms): 73 to 319 s each on 16 vCPUs (AMD EPYC, Intel Xeon).", "r²SCAN+rVV10 single point of a slab in our DFT code, 3 runs (48 to 112 atoms): 73 to 485 s each on 16 vCPUs (AMD EPYC)."]}